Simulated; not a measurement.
{"formula": "HgInUCl6", "space_group": "P-31c", "property": "magnetic ground state among collinear orders", "method": {"name": "r²SCAN+rVV10", "program": "dft", "known_error": "On compounds of Ce, Yb and the actinides in our tests, it told rightly whether a magnet has a net moment or is an antiferromagnet in 29 of 41, and gave moments to 30 of 43 that have no magnetic order. Its competing phases and elements may have used any of our builds. Put on one zero, their energies agreed within 0.13 meV per atom in nine of ten, but about one magnetic run in fifty ended in another state."}, "notes": ["The moments are spins alone, and a site's is that within a sphere whose radius is about 0.4 of its atom's shortest bond.", "The values with spin–orbit coupling rest on a further run, with no atom moved and the spins started along c. All the others leave it out. A small change in an actinide's spin doesn't show that the coupling matters little.", "A partly filled 5f shell has several states in r²SCAN, and a calculation can end in one that is up to 0.1 eV per atom above the lowest, with another gap and another ranking of the magnetic orders. In our tests against measurement, r²SCAN bound uranium's fluorides and chlorides too strongly, by 0.06 to 0.24 eV per atom, and most at its highest valences.", "The moments on uranium are the spins alone, without the orbital moment, which opposes the spin and is usually as large or larger. The real moments on uranium, and their order, may be quite different, or they may vanish.", "r²SCAN puts the filled 5f levels of uranium too high and the empty ones too low, so the real gap may be much wider than r²SCAN's, as it was by 1.5 to 2 eV in our tests of three dioxides.", "With spin–orbit coupling a gap in r²SCAN+rVV10 is usually too narrow, so it needn't be nearer the real one than the gap without."], "caution": "Some of these results are doubtful; see the notes after them.", "structure": {"cell": {"a": 7.812, "c": 11.624}, "sites": [["Hg", "2b", 0, 0, 0], ["In", "2c", "1/3", "2/3", 0.25], ["U", "2d", "2/3", "1/3", 0.25], ["Cl", "12i", 0.0582, 0.4058, 0.6266]], "relaxed_in": "r²SCAN+rVV10", "starting_structure": "a calculated one from the Alexandria database"}, "values": {"magnetic_order": "antiferromagnetic", "kind_of_order_is_decided_in_this_method": true, "net_moment_μB_per_formula_unit": 0.0, "site_moments_μB": {"U": [1.15, -1.15], "Cl": [0.04, -0.04]}, "with_spin_orbit": {"sizes_of_spin_moments_μB": {"U": 1.05}}, "without_it_on_the_same_k_points": {"sizes_of_spin_moments_μB": {"U": 1.15}}, "list_of_orders": [{"order": "the ground state's order (spins opposed in 1/3 of the U–U pairs at 7.36 Å)", "energy_meV_per_magnetic_atom": -1.6}, {"order": "spins opposed in half of the U–U pairs at 7.36 Å", "energy_meV_per_magnetic_atom": -1.3}, {"order": "spins opposed in 2/3 of the U–U pairs at 7.36 Å", "energy_meV_per_magnetic_atom": -0.9}, {"order": "spins opposed in all of the U–U pairs at 7.36 Å", "energy_meV_per_magnetic_atom": -0.6}, {"order": "parallel spins", "energy_meV_per_magnetic_atom": 0}]}, "ground_state": {"method": "r²SCAN+rVV10", "program": "dft", "energy_above_hull_meV_per_atom": 201}, "notes_on_the_results": {"notes": ["By their coarse meshes of k-points, the list's energies can be several meV off.", "The crystal's relaxation moved far from the starting structure.", "The crystal's strongest bonds, judged by their lengths, formed layers before its relaxation, and now form a three-dimensional network.", "Spins are opposed in 1/3 of the U–U pairs at 7.36 Å and in 2/3 at 7.81 Å. The spins form (100) layers 2.3 to 4.5 Å apart, two up and two down. With its spins parallel, the net moment is 1.00 μB per formula unit, which counts the spin outside the spheres too. The spins lie 7.4 Å or more apart and hardly couple, so they would be paramagnetic at all but the lowest temperatures.", "This is the lowest state found from 11 collinear starts. The list's distances and energies, per U, are from rougher runs with fewer k-points, on the structure relaxed from parallel spins. With the full k-points, and relaxed only where that promised a gain, this state lies 1.6 meV per U below parallel spins. Relaxing this order promised next to no gain, so its structure is the one to which the parallel start relaxed. The list leaves out the state without moments, which lies at +669.", "The ground state's band edges weren't searched for again with spin–orbit coupling, so its gap with that may be too wide."]}}